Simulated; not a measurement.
{"formula": "Sc2Pd2Si3", "space_group": "Cmcm", "property": "Bader charges", "method": {"name": "r²SCAN, with Bader's analysis of the density", "program": "our DFT code", "known_error": "In our tests on over 100 crystals, our DFT code's and VASP's mean charges of an element differed by 0.01 e in the median, and by about 0.3 e at most, in perchlorates, where our DFT code's match a calculation with all the electrons."}, "notes": ["Sites are numbered by element in the order of the structure's list, and are given only where an element's atoms differ by 0.05 e or more.", "A Bader charge is not an oxidation state: in a salt it's usually smaller, and in an alloy it also counts how the atoms share the space.", "Our own script averages the atoms' charges, and gives any maximum of the density on a bond between two like atoms of a non-metal or metalloid to those atoms.", "Electrons between the atoms, as in an electride, count as an atom's unless the density has a maximum there."], "structure": {"cell": {"a": 3.96, "b": 17.057, "c": 6.791}, "sites": [["Sc", "4c", 0, 0.0524, 0.25], ["Sc", "4c", 0, 0.8477, 0.25], ["Pd", "8f", 0, 0.3085, 0.5475], ["Si", "4c", 0, 0.2253, 0.25], ["Si", "8f", 0, 0.4397, 0.0738]], "relaxed_in": "r²SCAN", "starting_structure": "a calculated one from the Alexandria database"}, "values": {"mean_charges_e": {"Sc": 1.58, "Pd": -0.92, "Si": -0.44}, "charges_of_unlike_sites_e": {"Si1": 0.23, "Si2": -0.77}, "mean_basin_volumes_Å3": {"Sc": 11.3, "Pd": 18.9, "Si": 18.1}}, "ground_state": {"method": "r²SCAN", "program": "our DFT code", "energy_above_hull_meV_per_atom": 30, "magnetic_order": "none"}, "run_times": {"this_property": ["Our DFT code, r²SCAN single point with Bader charges (14 atoms, 400 k-points): 17 s on 16 vCPUs (AMD EPYC)."]}}